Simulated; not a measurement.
{"fragment": "WO((CH3)3CN)", "formula": "WC4H9NO", "face": "W(110)", "about": "Part of a network of reactions for the thermal atomic layer deposition of W on itself. The slab was cut from the crystal at rev-vdW-DF2's lattice (a = 3.172 Å), and is 6.7 Å thick, with its lowest 50% of atoms held. In rev-vdW-DF2's tests of this slab with Cl, CO and an adatom, a finer k-mesh than the energies' moved an energy of adsorption by up to 0.04 eV (2.1%), a wider cell (where the site was the same) by 0.010 eV (0.5%), and more held layers by 0.02 eV (0.8%), where the percentages are of those energies' mean size.", "method": "Plane-wave PAW DFT. rev-vdW-DF2 made the structures and vibrations, from starts that learned potentials proposed, and r²SCAN+rVV10, optB88-vdW and RPBE are single points on those structures. optB88-vdW is close kin to rev-vdW-DF2, so their agreement shows little, and RPBE has no dispersion, so it binds large fragments too weakly. A star marks what is adsorbed. Each fragment is alone in its cell on a clean face, where a film that grows is crowded and rough. Energies are electronic, with no zero-point energy unless they say so. The slab is W64, with its lowest 32 atoms held, in a cell of 1.14 nm² by 25 Å, with a dipole correction. Its k-mesh is 3×3 for structures and 3×3 for energies, which are extrapolated from a Gaussian smearing of 0.2 eV. Each energy had a search for lower electronic states. rev-vdW-DF2's also tested for a magnet, and the other methods have spin only where it found one. Free molecules and solids were relaxed in rev-vdW-DF2 too, in cells and meshes of their own, and each method has one cutoff for them and the slab. Atoms count as bonded within 1.22 times the sum of their covalent radii plus 0.1 Å, and hollows of different stacking aren't told apart. Wavenumbers are with the slab held still, so by the reduced mass the stretch of a bond to one of its atoms is too low, by up to about half where that atom is much the lighter.", "search": "The learned potential PET-MAD relaxed 112 starts, which were made by docking it at random sites. It then tried 96 changes to the lowest. Another learned potential relaxed 144 more starts. DFT relaxed 5 of the proposed structures.", "known_errors": ["Against 9 binding energies of H, O and small molecules on Ru, Rh and Ir, derived from measurements, the mean absolute error was 0.33 eV (29% of the mean size) in rev-vdW-DF2, 0.49 (43%) in r²SCAN+rVV10, 0.33 (29%) in optB88-vdW and 0.29 (25%) in RPBE. In rev-vdW-DF2, all of them were too strong. RPBE's error is mostly that of NH₃ and two alkanes, which it binds too weakly or not at all. In rev-vdW-DF2, 7 differences between them of over 0.2 eV (0.61 on average) were 25% off, and 100% had the right sign. So rev-vdW-DF2 missed our pass mark (0.2 eV and 25%, with differences under 50% off and 85% right in sign). Trends between faces are barely tested. No measured case had a halogen, a precursor or a large ligand, or was on Mo or a compound.", "In all 26 whole reactions that were checked against tabulated enthalpies (of metal halides, carbonyls and RuO₄), all four methods put the way from the gaseous precursor to the film too far uphill, by a mean 1.6 to 1.9 eV a molecule (47% to 57% of the mean size). Their spread doesn't show this error, and how it's shared among the steps is unknown.", "A random 75 early fragments were searched again, about three times as hard and from another seed. In rev-vdW-DF2 that found a state over 0.1 eV lower (3% of a mean formation energy) in 6 of them, by at most 0.8 eV. The larger ones among them had had about 50 to 65 starts on PET-MAD, where later ones have 112."], "formation_energy_eV": {"reaction": "W(solid) + 4 CH4(g) + NH3(g) + H2O(g) → WO((CH3)3CN)* + 6 H2(g)", "rev-vdW-DF2": 0.49, "r²SCAN+rVV10": 0.75, "optB88-vdW": 0.21, "RPBE": 2.41, "range": "2.20 eV, 228% of their mean size (0.54 eV without RPBE)", "signs": "agree"}, "in_rev-vdW-DF2": {"bonded": "W to 4 W; N to 1 W; O to 1 W", "bonds_to_the_slab_Å": {"W1–W(s)": [2.57, 2.57, 2.79, 2.82], "N15–W(s)": [2.02], "O16–W(s)": [1.95]}, "own_bonds_Å": {"C2–C6": 1.54, "C6–C7": 1.53, "C6–C11": 1.53, "W1–N15": 1.97, "C6–N15": 1.47, "W1–O16": 1.93}, "bader_charge_e": -1.08, "bader_charges_e": {"W1": 0.83, "C2": 0.01, "C6": 0.37, "C7": 0.02, "C11": 0.02, "N15": -1.21, "O16": -1.06}, "work_function_eV": {"clean": 5.02, "with_it": 4.29}, "d_band_centre_of_the_bonded_atoms_when_clean_eV": 0.0, "largest_move_of_a_slab_atom_Å": 0.33, "wavenumbers_cm-1": "47 57 70 95 121 177 183 213 223 240 257 290 293 351 374 406 494 504 553 630 777 887 897 919 985 988 1008 1152 1192 1193 1321 1328 1357 1399 1410 1410 1430 1444 1445 2847 2852 2917 2967 2970 2982 3003 3012 3015", "poses_and_their_eV_above_it_on_the_structures_mesh": [["W to 4 W; N to 1 W; O to 1 W", 0.0], ["W to 4 W; N to 3 W; O to 3 W", 0.09], ["W to 4 W; C to 1 W; N to 2 W", 0.71]], "structure_Å": "W1 0.00 0.00 1.95; C2 1.51 -1.04 4.69; H3 0.47 -1.40 4.69; H4 1.51 0.06 4.68; H5 1.98 -1.37 5.64; C6 2.28 -1.60 3.48; C7 2.27 -3.13 3.51; H8 2.84 -3.53 2.66; H9 2.74 -3.50 4.43; H10 1.24 -3.52 3.45; C11 3.72 -1.08 3.49; H12 4.23 -1.39 4.42; H13 3.75 0.02 3.42; H14 4.29 -1.50 2.64; N15 1.59 -1.12 2.27; O16 -1.56 1.10 2.24; W(s) -0.98 -1.31 -0.04; W(s) -1.89 1.34 0.33; W(s) 1.81 -1.28 0.27; W(s) 0.91 1.36 -0.04"}, "run_times": ["a search for a fragment's poses with the learned potential PET-MAD (80 atoms): 670 s on 16 vCPUs (AMD EPYC).", "relaxations with a learned potential, and not DFT (80 atoms): 32 s on one shared H100.", "rev-vdW-DF2 relaxation of a slab, 6 runs (64 to 80 atoms): 78 to 873 s each on 16 vCPUs (AMD EPYC, Intel Xeon).", "rev-vdW-DF2 single point on a slab, with a search for lower electronic states, 4 runs (64 to 80 atoms): 122 to 322 s each on 16 vCPUs (AMD EPYC, Intel Xeon).", "r²SCAN+rVV10 single point on a slab, with a search for lower electronic states, 2 runs (64 to 80 atoms): 151 to 172 s each on 16 vCPUs (AMD EPYC).", "optB88-vdW single point on a slab, with a search for lower electronic states, 2 runs (64 to 80 atoms): 45 to 54 s each on 16 vCPUs (AMD EPYC).", "RPBE single point on a slab, with a search for lower electronic states, 2 runs (64 to 80 atoms): 29 to 68 s each on 16 vCPUs (AMD EPYC).", "rev-vdW-DF2 force constants of an adsorbate by finite differences in the DFT code, 3 runs (80 atoms): 897 to 2,398 s each on 16 vCPUs (AMD EPYC, Intel Xeon)."]}